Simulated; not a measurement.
{"formula": "Y5ScZn6", "space_group": "Cmmm", "property": "relaxed structure and formation energy", "method": {"name": "r²SCAN", "program": "dft", "known_error": "On alloys and other crystals with few anions or none in our tests, it missed measured formation enthalpies by 0.05 eV per atom and volumes by 1.5% on average. Its competing phases and elements may have used any of our builds. Put on one zero, their energies agreed within 0.13 meV per atom in nine of ten, but about one magnetic run in fifty ended in another state."}, "notes": ["A learned potential took the relaxation's first steps, and DFT finished it. No distortion of lower symmetry was looked for, except any that an order of spins or orbitals brings, so the crystal may be unstable against one.", "The hull is built from a list of measured and predicted phases of these elements, in the same method. Most of those were relaxed by a learned potential and then loosely by DFT, which in a few left the potential's cell as it was.", "In our tests the cohesive energies of 22 transition metals missed by 0.4 eV per atom on average, and a compound carries its elements' errors in proportion.", "The states at the Fermi level are averaged over about 0.1 eV.", "A label such as Y1 counts that element's sites, in the structure's order.", "The formation energy is relative to hcp Y (ferromagnetic in r²SCAN, unlike the real metal; the moments lower that metal by about 40 meV per Y atom), hcp Sc (ferromagnetic in r²SCAN, unlike the real metal; the moments lower that metal by about 40 meV per Sc atom) and hcp Zn.", "Our list of phases has no other structure of this formula, so none was compared."], "structure": {"cell": {"a": 4.979, "b": 14.988, "c": 7.054}, "sites": [["Y", "2a", 0, 0, 0], ["Y", "4i", 0, 0.3302, 0], ["Y", "4j", 0, 0.3353, 0.5], ["Sc", "2d", 0, 0, 0.5], ["Zn", "4l", 0, 0.5, 0.2593], ["Zn", "8n", 0, 0.1611, 0.2598]], "relaxed_in": "r²SCAN", "before_relaxation": {"source": "a calculated one from the Alexandria database", "space_group": "Cmmm", "cell": {"a": 4.992, "b": 15.056, "c": 7.11}, "sites": [["Y", "2a", 0, 0, 0], ["Y", "4i", 0, 0.3307, 0], ["Y", "4j", 0, 0.3351, 0.5], ["Sc", "2d", 0, 0, 0.5], ["Zn", "4l", 0, 0.5, 0.2594], ["Zn", "8n", 0, 0.1614, 0.2583]]}}, "values": {"formation_energy_eV_per_atom": -0.38, "energy_above_hull_meV_per_atom": 8, "cohesive_energy_eV_per_atom": 3.17, "band_gap_eV": 0.0, "states_at_fermi_level_per_eV_per_atom": 0.88, "unenhanced_sommerfeld_coefficient_mJ_per_K2_per_mol_of_atoms": 2.07, "density_g_per_cm3": 5.56, "volume_Å3_per_atom": 21.93, "magnetic_order": "none", "dimensions_of_bonding": 3, "is_polar": false, "nearest_neighbours_Å": {"Sc–Zn": 2.95, "Y–Zn": 3.0}, "neighbours": {"Y1": "8 Zn (4 at 3.03 and 4 at 3.09 Å), 2 Sc at 3.53 Å and 4 Y at 3.56 Å", "Y2": "8 Zn (4 at 3.09 and 4 at 3.13 Å) and 6 Y (2 at 3.46, 2 at 3.53 and 2 at 3.56 Å)", "Y3": "8 Zn (2 at 3.00, 4 at 3.01 and 2 at 3.11 Å), 2 Sc at 3.51 Å and 4 Y (2 at 3.53 and 2 at 3.57 Å)", "Sc": "8 Zn (4 at 2.95 and 4 at 3.01 Å) and 6 Y (4 at 3.51 and 2 at 3.53 Å)", "Zn1": "6 Y (2 at 3.00, 2 at 3.09 and 2 at 3.13 Å) and 2 Sc at 3.01 Å", "Zn2": "1 Sc at 2.95 Å and 7 Y at 3.01 to 3.13 Å"}, "shortest_distances_of_other_pairs_Å": {"Zn–Zn": 3.39}, "lowest_mixture_of_other_formulas": [{"formula": "YZn", "space_group": "Pm-3m", "share_of_atoms": 0.833, "formation_energy_eV_per_atom": -0.385, "structure_is_from": "the Materials Project"}, {"formula": "ScZn", "space_group": "Pm-3m", "share_of_atoms": 0.167, "formation_energy_eV_per_atom": -0.407, "structure_is_from": "the Materials Project"}], "energy_above_that_mixture_meV_per_atom": 8}, "notes_on_the_results": {"notes": ["The relaxed crystal is itself among the listed phases, one from Alexandria.", "No lower state came from starting with parallel or opposed spins. The first, coarse run had moments, which died in the relaxation."]}, "run_times": {"relaxation_and_ground_state": ["The learned potential PET-MAD, first guess at the structure, which DFT may not use (12 atoms): 11 s on 4 vCPUs (AMD EPYC).", "r²SCAN single point, 13 runs (12 atoms): from 12 s (144 k-points, light settings) to 39 s (144 k-points, spin-polarised, light settings) on 4 vCPUs (AMD EPYC), summing to 5.3 min.", "r²SCAN single point (24 atoms, 72 k-points, spin-polarised, light settings): 24 s on 16 vCPUs (AMD EPYC).", "r²SCAN relaxation, 2 runs (12 atoms, 144 k-points, spin-polarised, 4 steps): 19 to 22 s each on 16 vCPUs (AMD EPYC).", "r²SCAN single point with band energies (12 atoms, 162 k-points, bands at 190 k-points): 12 s on 16 vCPUs (AMD EPYC).", "Together these used 43 vCPU-minutes."]}}